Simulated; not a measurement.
{"formula": "YCrNpO6", "space_group": "P-31c", "property": "effective masses", "method": {"name": "r²SCAN without spin–orbit coupling or phonons, as the bare bands' conductivity masses, averaged over each edge's carriers at 300 K", "program": "The DFT code and BoltzTraP2 26.3.1", "known_error": "We have no test on magnets or on bands as narrow as its electrons', whose masses depend strongly on the functional, and whose real carriers often hop as small polarons."}, "notes": ["A carrier's mass is the harmonic mean over directions.", "The distance to the next band is the least at one k-point, among the states within 0.1 eV of the edge.", "A density-of-states mass is that of one band with both spins which would hold as many carriers.", "The moments are held in their order, which a real crystal may have lost at 300 K. Another order, even of nearly the same energy, can halve or double a heavy mass.", "In reality an actinide's 5f bands are much changed by spin–orbit coupling and by correlation, which are left out, so the figures for any edge that is made of them are only a rough guide.", "The remaining notes are on the crystal's structure and ground state.", "A partly filled 5f shell has several states in r²SCAN, and a calculation can end in one that is up to 0.1 eV per atom above the lowest, with another gap and another ranking of the magnetic orders.", "The ground state's moments on neptunium are the spins alone, without the orbital moments that spin–orbit coupling brings. The real moments on neptunium, and their order, may be quite different, or they may vanish.", "r²SCAN puts the filled 5f levels of neptunium too high and the empty ones too low, so the real gap may be much wider than r²SCAN's, as it was by 1.5 to 2 eV in our tests of three dioxides.", "With spin–orbit coupling a gap in r²SCAN is usually too narrow, so it needn't be nearer the real one than the gap without.", "r²SCAN can choose the wrong magnetic order, or give one to a crystal that really has none."], "caution": "Some of these results are doubtful; see the notes after them.", "values": {"electron_mass_mₑ": 7.1, "electron_masses_by_direction_mₑ": {"in the ab plane": 5.6, "along c": 15}, "electron_density_of_states_mass_mₑ": 7.8, "effective_density_of_conduction_states_at_300_K_per_cm3": 5.4e+20, "conduction_bottom_at": "M", "distance_to_the_next_conduction_band_of_its_spin_eV": 0.0, "distance_to_the_conduction_bottom_of_the_other_spin_eV": 0.23, "hole_mass_mₑ": 3.0, "hole_masses_by_direction_mₑ": {"in the ab plane": 3.0, "along c": 2.8}, "hole_density_of_states_mass_mₑ": 2.9, "effective_density_of_valence_states_at_300_K_per_cm3": 1.3e+20, "valence_top_at": "Γ", "distance_to_the_next_valence_band_of_its_spin_eV": 0.0, "distance_to_the_valence_top_of_the_other_spin_eV": 1.27}, "structure": {"cell": {"a": 5.272, "c": 9.734}, "sites": [["Y", "2b", 0, 0, 0], ["Cr", "2c", "1/3", "2/3", 0.25], ["Np", "2d", "2/3", "1/3", 0.25], ["O", "12i", 0.0131, 0.3587, 0.1385]], "relaxed_in": "r²SCAN", "starting_structure": "a calculated one from the Alexandria database"}, "ground_state": {"method": "r²SCAN", "program": "dft", "energy_above_hull_meV_per_atom": 27, "magnetic_order": "ferromagnetic", "kind_of_order_is_decided_in_this_method": false}, "notes_on_the_results": {"notes": ["Two bands of one spin meet at the valence top, to within 5 meV.", "The gap of these bands, 1.40 eV, is well under HSE06's, 2.94, so their edges may be other states than the real ones, or have other shapes.", "The remaining notes are on the crystal's structure and ground state.", "The magnetic order is undecided, since the lowest states are too close to rank with confidence.", "The gap depends on the order: in r²SCAN and on the same k-points, another state, with opposed spins and no net moment, has a gap that is 0.11 eV wider."]}, "run_times": {"this_property": ["r²SCAN single point with band energies, 5 runs (18 atoms, 196 k-points, spin-polarised): from 18 s (bands at 40 k-points) to 1.8 min (bands at 320 k-points) on 16 vCPUs, summing to 4.8 min.", "BoltzTraP2, band interpolation and Boltzmann transport (18 atoms, 19 bands, 247 irreducible k-points): 9 s on 4 vCPUs (Intel Xeon).", "Together these used 77 vCPU-minutes."]}}